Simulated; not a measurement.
{"formula": "AgCuHgGeS4", "space_group": "I-4", "property": "piezoelectric response", "method": {"name": "r²SCAN, from the Berry phases and stresses of strained cells, the Born charges and the vibrations at Γ, at 0 K", "program": "dft", "known_error": "In our tests of r²SCAN on three crystals like wurtzite, d₃₃ was 2 to 20% from the measured one, and a soft crystal's coefficients, or those whose electrons' and atoms' parts largely cancel, can be much further off."}, "notes": ["The coefficients are the independent ones of one domain, in Voigt's notation, with x along a and y in the plane of a and b. e is for a held strain, and d for a free crystal.", "The values leave out spin–orbit coupling.", "The remaining notes are on the crystal's structure and ground state.", "The ground state's two gaps alone don't show whether spin–orbit coupling has inverted the bands.", "r²SCAN puts Cu's and Ag's filled d levels too high, so such a compound's gap is typically 0.6 to 1.1 eV too narrow, and can close."], "caution": "Some of these results are doubtful; see the notes after them.", "structure": {"cell": {"a": 5.632, "c": 10.805}, "sites": [["Ag", "2a", 0, 0, 0], ["Cu", "2b", 0, 0, 0.5], ["Hg", "2c", 0, 0.5, 0.25], ["Ge", "2d", 0, 0.5, 0.75], ["S", "8g", 0.2051, 0.2579, 0.6237]], "relaxed_in": "r²SCAN", "starting_structure": "a calculated one from the Open Quantum Materials Database"}, "values": {"largest_longitudinal_e_C_per_m2": null, "largest_longitudinal_d_pC_per_N": null, "largest_shear_d_pC_per_N": null, "size_of_hydrostatic_d_pC_per_N": null, "largest_longitudinal_g_mV_m_per_N": null, "largest_thickness_coupling_k2_percent": null, "largest_shear_thickness_coupling_k2_percent": null, "largest_clamped_film_e31f_C_per_m2": null, "largest_harvesting_figure_GPa": null, "e_C_per_m2": null, "d_pC_per_N": null}, "ground_state": {"method": "r²SCAN", "program": "dft", "energy_above_hull_meV_per_atom": 6, "magnetic_order": "none"}, "notes_on_the_results": {"notes": ["The numbers that follow are only as calculated, and are too unsure to count as results. In r²SCAN the least direct gap is only 0.27 eV, which is too small for us to rely on the response to a field.", "Piezoelectric stress coefficients, with x along a and y in the plane of a and b: e₁₄ = 0.52, e₁₅ = −0.12, e₃₁ = −0.04 and e₃₆ = 0.09 C/m². Strain coefficients, for a free crystal, as calculated but too unsure to count: d₁₄ = 18.3, d₁₅ = −4.4, d₃₁ = −1.3 and d₃₆ = 2.9 pC/N.", "Elastic constants, with the atoms free and no field: C₁₁ = 89.2, C₁₂ = 61.6, C₁₃ = 59.5, C₃₃ = 81.5, C₄₄ = 28.2, C₆₆ = 32.1 and C₁₆ = −0.9 GPa.", "The longitudinal e is largest in size along (x, y, z) = (0.50, 0.64, 0.58), at +0.45 C/m². Of that, −0.78 comes from the electrons with the atoms held, and +1.23 from the atoms' shifts.", "A plate's most nearly longitudinal thickness vibration has a coupling k² of up to 1.3%, with the plate's normal along (x, y, z) = (0.48, 0.64, 0.60). Along it, the static permittivity with the cell held is 15.7, and the stiffness against stretching is 108 GPa. A shear thickness vibration's k² is up to 6.1%, with the normal along (x, y, z) = (0.62, 0.79, 0.00). Its motion is along (x, y, z) = (0.00, 0.00, 1.00), with an e of 0.53 C/m² in size and a stiffness at zero field of 28.2 GPa. The static permittivity along that normal is 17.3.", "In a film that its substrate holds in the plane, the transverse coefficient e₃₁,f, which is the charge on its faces for a stretch in the plane, is up to 0.56 C/m² in size, with the film's normal along (x, y, z) = (0.46, 0.61, 0.64). With that normal, e₃₁,f is −0.56 C/m² for a stretch along (x, y, z) = (−0.45, −0.46, 0.77), against −0.30 for one across that. Of the −0.56, +0.73 comes from the electrons with the atoms held, and −1.29 from the atoms' shifts. The harvesting figure e₃₁,f²/ε is up to 2.2 GPa, with the normal along (x, y, z) = (0.45, 0.61, 0.65), where the film's relative permittivity is 15.7.", "In size, the largest longitudinal d is 7.9 pC/N, along (x, y, z) = (0.49, 0.65, 0.58). The largest voltage coefficient g of a plate with electrodes on its faces, which is d over the free crystal's permittivity, both along its normal, is 54.2 mV m/N, along (x, y, z) = (0.47, 0.63, 0.62). The largest shear coefficient of any cut is 18.8 pC/N in size, with the field along (x, y, z) = (0.62, 0.79, 0.00), and the shear in a plane that contains the field. The crystal isn't polar, so an equal pressure on all sides gives no polarisation."]}, "run_times": {"this_property": ["r²SCAN DFPT Γ-point phonons, permittivity and Born charges with their ground state (8 atoms, 245 k-points): 33 min on 16 vCPUs (AMD EPYC).", "r²SCAN DFPT permittivity and Born charges with their ground state (8 atoms, 864 k-points, 11,520-point non-uniform k-mesh for the field's response in a reduced basis): 2.6 h on 32 vCPUs (Intel Xeon).", "r²SCAN single point with Berry-phase polarisation (8 atoms, 8×8×8 k-mesh): 73 s on 4 vCPUs (AMD EPYC).", "r²SCAN single point with Berry-phase polarisation, 4 runs (8 atoms, 8×8×8 k-mesh): 23 to 54 s each on 16 vCPUs (AMD EPYC), summing to 2.5 min.", "Together these used 92 vCPU-hours."]}}